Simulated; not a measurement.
{"formula": "Ba2PtAuAs2", "space_group": "P-6m2", "property": "Bader charges", "method": {"name": "r²SCAN+rVV10, with Bader's analysis of the density", "program": "our DFT code", "known_error": "In our tests on over 100 crystals, our DFT code's and VASP's mean charges of an element differed by 0.01 e in the median, and by about 0.3 e at most, in perchlorates, where our DFT code's match a calculation with all the electrons."}, "notes": ["A Bader charge is not an oxidation state: in a salt it's usually smaller, and in an alloy it also counts how the atoms share the space.", "Our own script averages the atoms' charges, and gives any maximum of the density on a bond between two like atoms of a non-metal or metalloid to those atoms.", "Electrons between the atoms, as in an electride, count as an atom's unless the density has a maximum there.", "The values leave out spin–orbit coupling."], "values": {"mean_charges_e": {"Ba": 1.35, "Pt": -0.86, "Au": -0.62, "As": -0.61}, "mean_basin_volumes_Å3": {"Ba": 26.0, "Pt": 27.3, "Au": 27.2, "As": 25.7}}, "structure": {"cell": {"a": 4.41, "c": 9.38}, "sites": [["Ba", "2g", 0, 0, 0.2422], ["Pt", "1c", "1/3", "2/3", 0], ["Au", "1f", "2/3", "1/3", 0.5], ["As", "1d", "1/3", "2/3", 0.5], ["As", "1e", "2/3", "1/3", 0]], "relaxed_in": "r²SCAN+rVV10", "starting_structure": "a calculated one from the Open Quantum Materials Database"}, "ground_state": {"method": "r²SCAN+rVV10", "program": "our DFT code", "energy_above_hull_meV_per_atom": 12, "magnetic_order": "none"}, "run_times": {"this_property": ["Our DFT code, r²SCAN+rVV10 single point with Bader charges (6 atoms, 726 k-points): 22 s on 4 vCPUs (AMD EPYC)."]}}